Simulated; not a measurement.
{"formula": "Hf2Au3", "space_group": "P4/nmm", "property": "Mössbauer parameters", "of": {"nucleus": "197Au"}, "method": {"name": "r²SCAN", "program": "dft", "known_error": "Those of linear gold(I) were 11 to 38% too small, and those of square-planar gold(III) up to 1.9 mm/s off, most of all where the measured one is near zero."}, "notes": ["Spin–orbit coupling is left out, which can move the gradients at and beside Hf and Au. In our tests it moved some heavy elements' by next to nothing, and Bi's in Bi₂Se₃ by over half.", "The line was fitted to shifts from −1.47 to +2.45 mm/s, so one outside that range may be further off."], "structure": {"origin_choice": 2, "cell": {"a": 3.525, "c": 15.067}, "sites": [["Hf", "2c", 0.25, 0.25, 0.0615], ["Hf", "2c", 0.25, 0.25, 0.647], ["Au", "2c", 0.25, 0.25, 0.2588], ["Au", "2c", 0.25, 0.25, 0.4521], ["Au", "2c", 0.25, 0.25, 0.8433]], "relaxed_in": "r²SCAN", "starting_structure": "a guess, made by putting other elements into a structure that a learned potential had relaxed, and scaling its cell"}, "values": {"sites": {"Au1": {"isomer_shift_mm_per_s": null, "quadrupole_splitting_mm_per_s": -0.48, "Vzz_1e21_V_per_m2": -4.53, "asymmetry": 0, "Vzz_axis": "along c (along its bonds to Au and Hf)"}, "Au2": {"isomer_shift_mm_per_s": null, "quadrupole_splitting_mm_per_s": -0.81, "Vzz_1e21_V_per_m2": -7.61, "asymmetry": 0, "Vzz_axis": "along c (along its bonds to Au and Hf)"}, "Au3": {"isomer_shift_mm_per_s": null, "quadrupole_splitting_mm_per_s": -2.12, "Vzz_1e21_V_per_m2": -20.0, "asymmetry": 0, "Vzz_axis": "along c (towards a neighbouring Hf)"}}}, "ground_state": {"method": "r²SCAN", "program": "dft", "energy_above_hull_meV_per_atom": 0, "magnetic_order": "none"}, "notes_on_the_results": {"notes": ["The parameters are for atoms at rest. Velocities are for the γ ray of 77.3 keV. The splitting has the sign of eQVzz, for the ground level's tabulated quadrupole moment Q of +547 mb (Stone, IAEA, INDC(NDS)-0833, 2021). A site's number counts its element's sites in the structure's order.", "At Au1 the isomer shift comes out as +4.38 mm/s.", "At Au2 the isomer shift comes out as +3.96 mm/s.", "At Au3 the isomer shift comes out as +4.75 mm/s.", "By Löwdin's projections in the DFT code, Au1's d orbitals hold 9.54 electrons, and dxy + dx²−y² − (dxz + dyz)/2 − dz² is +0.02, with z along the axis of Vzz; Au2's d orbitals hold 9.55 electrons, and dxy + dx²−y² − (dxz + dyz)/2 − dz² is +0.04, with z along the axis of Vzz; Au3's d orbitals hold 9.55 electrons, and dxy + dx²−y² − (dxz + dyz)/2 − dz² is +0.05, with z along the axis of Vzz. These counts move charge from anions to cations, so they compare only between sites with like neighbours, and to about 0.03 electron. A positive imbalance makes Vzz more positive, but uneven p orbitals, which aren't counted, often outweigh it.", "The isomer shift is against a source in Pt, from the density at the nucleus by a straight line that is fitted to the measured shifts of 12 sites. It misses those by nearly a fifth of their range, so the shift isn't given as a value."]}, "run_times": {"this_property": ["r²SCAN single point with electric field gradients (10 atoms, 2,166 k-points): 64 s on 4 vCPUs (Intel Xeon).", "r²SCAN single point with electric field gradients on a coarser k-mesh as a check (10 atoms, 972 k-points): 52 s on 4 vCPUs (Intel Xeon).", "r²SCAN single point (10 atoms, 484 k-points): 62 s on 4 vCPUs (Intel Xeon).", "Together these used 12 vCPU-minutes."]}}